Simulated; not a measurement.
{"formula": "LaYAu2", "space_group": "Amm2", "property": "optical response and colour of a metal", "method": {"name": "r²SCAN", "program": "dft", "known_error": "In our tests on 21 metals, its reflectance near 633 nm missed the measured one by 4 percentage points in the median, but by 19 to 28 in copper, TiN and AuAl₂, and in an earlier test by 38 in VN."}, "notes": ["The spectrum is that of independent particles, without local fields or spin–orbit coupling. The free electrons' damping isn't calculated, but taken as 0.1 eV. The transitions between bands are smeared by 0.1 eV, and their lifetimes, which would smooth peaks and dips, are left out.", "A reflectance is a flat surface's at normal incidence, and the colour is that of its mirror reflection in daylight. They and ε are means over polarisations. The film is free-standing and has that mean ε, and the sunlight is AM1.5G. The sphere is far smaller than the wavelength, and a value for a range is a mean over photon energy.", "r²SCAN puts the filled d bands of Au too high, so any transitions from them begin too low, in a true metal by some tenths of an eV. r²SCAN misplaces the f levels of La, so the transitions from or to them are unreliable.", "The lowest plasmon is taken as the first energy at which ε₁ rises through zero with an ε₂ under 2, or under 5 if that zero is sharp. The strongest peak of energy loss can lie far higher. Over 8 eV ε₁ often grazes zero, so the plasmon can be many eV wide, and another zero could have counted. Its energy hasn't been tested against measurement."], "structure": {"cell": {"a": 4.718, "b": 3.881, "c": 11.249}, "sites": [["La", "2a", 0, 0, 0], ["Y", "2b", 0.5, 0, 0.2735], ["Au", "2a", 0, 0, 0.7263], ["Au", "2b", 0.5, 0, 0.5505]], "relaxed_in": "r²SCAN", "starting_structure": "a calculated one from the Open Quantum Materials Database"}, "values": {"unscreened_plasma_energy_of_free_electrons_eV": 3.62, "least_unscreened_plasma_energy_over_polarisations_eV": 3.37, "polarisation_of_plasmon_and_onset": "along b", "lowest_plasmon_eV": 12.19, "interband_onset_eV": null, "reflectance_percent": {"450 nm": 44, "550 nm": 59, "633 nm": 63, "650 nm": 64}, "permittivity_at_633_nm": {"ε1": -8.6, "ε2": 13}, "interband_ε2": {"0.5 eV": 88, "0.75 eV": 56, "1 eV": 35, "1.25 eV": 26, "1.5 eV": 22, "2 eV": 12, "3 eV": 5.3, "5 eV": 6.9}, "plasmonic_quality_−ε1/ε2_at_633_nm": 0.69, "colour_CIELAB": {"L*": 81, "a*": -2, "b*": 14, "C*": 14}, "sunlight_absorbed_by_an_opaque_piece_percent": 38, "daylight_through_a_10_nm_film_percent": 39, "width_of_hyperbolic_range_eV": 0.0, "absorption_of_a_small_sphere_in_water_um2_per_um3": {"400 to 700 nm": 31, "700 to 1350 nm": 5.4}, "mean_interband_ε2_from_800_to_2500_nm": 42}, "ground_state": {"method": "r²SCAN", "program": "dft", "energy_above_hull_meV_per_atom": 20, "magnetic_order": "none"}, "notes_on_the_results": {"notes": ["The free electrons' plasma energy is 3.62 eV (3.6 along a, 3.9 along b and 3.4 along c). The plasmon is given for light polarised along b, where the crystal conducts best. That polarisation's ε₁ first rises through zero at 3.50 eV, but with an ε₂ of 4.3 that is too damped to count as a plasmon. With such a loss a zero counts only if its width is under a fifth of its energy, and this one's width is 1.63 eV. The lowest zero that is sharp, or has little loss, is the plasmon at 12.19 eV.", "Up to 8 eV, the mean ε₂ of the transitions between bands has a local peak of 7.1 at 5.6 eV. For light polarised along b, the ε₂ of the transitions between bands is already over 1 at 0.3 eV, the lowest energy that is looked at, so no onset is given. A clear window, in which it stays under 1 just above the plasmon, is looked for only where the plasmon lies under 5 eV.", "At 633 nm, by axis, ε is −5.4 + 10i along a, −10 + 13i along b and −10 + 14i along c. Depending on the polarisation, it reflects 56% along a, 67% along b and 66% along c, a contrast of 10 points by the unrounded values.", "Between 0.5 and 5 eV, a small sphere of it in water absorbs with its most prominent peak at 2.89 eV, where its cross-section for each volume is 48 μm² per μm³ and ε is −2.6 + 5.2i for the polarisation that absorbs most. The sphere's plasmon needs ε₁ near −3.5 and a small ε₂.", "From 2.77 eV to 3.49 eV, ε₁ is negative for one polarisation and positive for another, and that is the widest of several such stretches. But to count as hyperbolic it has to be larger in size than ε₂ in both, and no such range is 0.05 eV wide. Within that stretch it comes nearest at 3.01 eV, where ε is 1.7 + 5.9i along a, −1.4 + 5.4i along b and −1.5 + 4.8i along c."]}, "run_times": {"this_property": ["r²SCAN single point with independent-particle optics (4 atoms, 576 k-points, 79 bands, k·p interpolation between the k-points): 71 s on 4 vCPUs (AMD EPYC)."]}}